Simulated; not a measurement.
{"formula": "Ba2AgBi", "space_group": "Fm-3m", "property": "band gap", "method": {"name": "HSE06, without phonons or spin–orbit coupling, but for the values that name the coupling", "program": "dft", "known_error": "In our tests on 80 compounds of Cu or Ag, HSE06 missed the measured gap by 0.35 eV on average, and was usually too narrow."}, "notes": ["HSE06's band edges were sought on its k-mesh, at points where the ground state's bands lie at or near their edges, and where its own levels pointed to a narrower gap. So a place that symmetry doesn't fix is usually taken from those bands, and is only rough.", "The change that spin–orbit coupling makes to the gap is from HSE06 made self-consistent with it.", "Coordinates of k are in the reciprocal axes of the conventional cell."], "structure": {"cell": {"a": 8.346}, "sites": [["Ba", "8c", 0.25, 0.25, 0.25], ["Ag", "4a", 0, 0, 0], ["Bi", "4b", 0.5, 0.5, 0.5]], "relaxed_in": "r²SCAN+rVV10", "starting_structure": "a calculated one from the Alexandria database"}, "values": {"band_gap_eV": 0.29, "gap_type": "indirect", "valence_top_at": "near k = (0.38, 0.38, 0.38)", "conduction_bottom_at": "near k = (0.44, 0, 0)", "least_direct_gap_eV": 0.76, "least_direct_gap_at": "near k = (0.44, 0, 0)", "band_gap_with_spin_orbit_eV": 0.23, "least_direct_gap_with_spin_orbit_eV": 0.7}, "ground_state": {"method": "r²SCAN+rVV10", "program": "dft", "energy_above_hull_meV_per_atom": 48, "band_gap_eV": 0.27, "band_gap_with_spin_orbit_eV": 0.22, "magnetic_order": "none"}, "notes_on_the_results": {"notes": ["The coupling changes the ground state's gap, and its direct gaps on average, by so little that the bands are taken not to be inverted by it."]}, "run_times": {"this_property": ["HSE06 single point with band energies, 3 runs (4 atoms, 5×5×5 k-mesh): from 13 s (bands at 4 k-points) to 18 s (bands at 5 k-points) on 16 vCPUs (AMD EPYC), summing to 44 s.", "HSE06+SOC single point with band energies, 3 runs (4 atoms, 5×5×5 k-mesh): from 85 s (bands at 2 k-points) to 2.0 min (bands at 5 k-points) on 16 vCPUs (AMD EPYC), summing to 5.3 min.", "Together these used 97 vCPU-minutes."]}}